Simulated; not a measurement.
{"formula": "CoIn6Sn2", "space_group": "P-62m", "property": "Mössbauer parameters", "of": {"nucleus": "119Sn"}, "method": {"name": "r²SCAN", "program": "dft", "known_error": "In our tests its isomer shifts missed 27 measured ones by 0.12 mm/s on average, and its splittings were typically a quarter off, and too large for tin(II)."}, "notes": ["The parameters are for atoms at rest. Velocities are for the γ ray of 23.87 keV. The splitting has the sign of eQVzz, for the excited level's tabulated quadrupole moment Q of −132 mb (Stone, IAEA, INDC(NDS)-0833, 2021).", "The hyperfine field rests on the calculated magnetic order, leaves out its orbital and dipolar parts, and isn't given as a value. At Sb in Pd₂MnSb it was 15% too large (Phys. Rev. C 13, OSTI 7362589).", "The isomer shift is against CaSnO₃ or SnO₂, from the density at the nucleus by a straight line that is fitted to the measured shifts of 27 sites. How well it ranks similar crystals hasn't been tested.", "Spin–orbit coupling is left out, which can move the gradients at and beside In and Sn. In our tests it moved some heavy elements' by next to nothing, and Bi's in Bi₂Se₃ by over half.", "The gradients are those of the magnetic state, whose order, uneven filling of the orbitals or slight distortion can give a site a gradient or an asymmetry that the structure's symmetry forbids.", "The remaining notes are on the crystal's structure and ground state.", "r²SCAN puts the magnetic metals Cr, Fe and Co too low in energy beside many of their compounds, so one that has been made can seem unstable, most of all where that element is among its competing phases. r²SCAN puts grey tin, the reference for Sn, about 0.1 eV per atom too far below white tin, the metal (against the real difference in Mehl et al., arXiv:2010.07168). So a metal's formation energy can be about 0.1 eV too high for each Sn atom, as our fit to measured intermetallics also finds, with a wide scatter. That changes its energy above the hull only where elemental Sn is a competing phase."], "caution": "The crystal's structure or ground state is in some doubt; see the notes after the results.", "values": {"sites": {"Sn": {"isomer_shift_mm_per_s": 2.39, "quadrupole_splitting_mm_per_s": -0.63, "Vzz_1e21_V_per_m2": 7.64, "asymmetry": 0, "Vzz_axis": "along c", "contact_hyperfine_field_T": null}}}, "structure": {"cell": {"a": 7.717, "c": 4.166}, "sites": [["Co", "1a", 0, 0, 0], ["In", "3f", 0.3531, 0, 0], ["In", "3g", 0.7669, 0, 0.5], ["Sn", "2d", "1/3", "2/3", 0.5]], "relaxed_in": "r²SCAN", "starting_structure": "a calculated one from the Alexandria database"}, "ground_state": {"method": "r²SCAN", "program": "dft", "energy_above_hull_meV_per_atom": 79, "magnetic_order": "antiferromagnetic"}, "notes_on_the_results": {"notes": ["At Sn the calculation gives a contact hyperfine field of zero.", "By Löwdin's projections, Sn's valence shell holds 1.42 s and 2.56 p electrons, of which the p orbital along the axis of Vzz holds 0.82 electrons, and the two across it 0.87 each on average. These counts move charge from anions to cations, so they compare only between sites with like neighbours, and to about 0.03 electron. In our tests an imbalance of under 0.2 electron followed the gradient poorly. In a few test crystals an s electron was worth about +3.6 mm/s of shift, and a p electron −0.4.", "The remaining notes are on the crystal's structure and ground state.", "Only some starts reach its moments, and DFT often gives such a metal moments that the real one lacks, so this one's may not be real."]}, "run_times": {"this_property": ["r²SCAN single point with electric field gradients, 2 runs (18 atoms, spin-polarised): 31 s (294 k-points) and 1.7 min (648 k-points) on 16 vCPUs.", "r²SCAN single point (18 atoms, 294 k-points, spin-polarised): 2.5 min on 16 vCPUs (Intel Xeon).", "Together these used 75 vCPU-minutes."]}}